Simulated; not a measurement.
{"formula": "YAgCr2O8", "space_group": "I-4m2", "property": "lattice thermal conductivity", "of": {"temperature_K": 300}, "method": {"name": "the phonons' Boltzmann equation with three-phonon, four-phonon and isotope scattering, and wave-like tunnelling between branches, on forces from r²SCAN", "program": "The DFT code, phono3py 4.13 and FourPhonon 1.3, with our own scripts for the force constants", "known_error": "In our test of r²SCAN near 300 K on 7 crystals with such strongly damped phonons, it was typically a factor of 1.4 from the measured value, and mostly too low."}, "notes": ["The crystal is taken as perfectly ordered, and any mixing of its elements on one kind of site, as in a solid solution, would usually lower the conductivity, and greatly if their masses differ widely.", "The conductivity is a mean over directions, for the perfect lattice as it is at 0 K, whether or not that survives to this temperature.", "The force constants were fitted to the forces in 118 randomly displaced supercells, with Born charges found by perturbation theory with r²SCAN.", "The strongest bonds set the cubic forces' share, which says little of a loosely held atom.", "The carriers' medians are weighted by the heat that each mode carries, and that of the free path needn't be the product of the other two. These medians follow whichever modes still carry the heat, so more scattering can raise them.", "Branches are counted from the lowest at each wavevector.", "The phonons' mesh has 686 wavevectors, and a listed mode's share of the heat is that of all its equivalent wavevectors together. The modes nearest Γ also stand for the longer waves that the mesh misses, so their shares, and those of the lowest frequencies, depend on the mesh. The four-phonon rates are sampled at random, so the lifetime and share of a mode that is scattered mostly that way can be far off.", "Tunnelling between branches is in the conductivity, and is left out of the shares of the heat and of the medians.", "An element's sites are numbered in the order in which the structure lists them.", "Wavevectors q are in the reciprocal axes of the conventional cell.", "The remaining notes are on the crystal's structure and ground state.", "The gap in r²SCAN is typically 20 to 30% too narrow, by our tests."], "caution": "Some of these results are doubtful; see the notes after them.", "values": {"conductivity_W_per_m_K": 2.1, "conductivity_by_axis_W_per_m_K": {"a": 2.0, "b": 2.0, "c": 2.2}, "isotopically_pure_conductivity_W_per_m_K": 2.1, "conductivity_in_100_nm_grains_W_per_m_K": 1.9, "conductivity_by_axis_within_one_100_nm_grain_W_per_m_K": {"a": 1.8, "b": 1.8, "c": 1.9}, "frequency_below_which_heat_is_carried_in_100_nm_grains_cm-1": {"50%": 58, "90%": 165}, "percent_of_heat_by_the_lowest_three_branches_in_100_nm_grains": 68, "lattice_thermal_diffusivity_mm2_per_s": 0.91, "isochoric_heat_capacity_MJ_per_m3_K": 2.32, "heat_carriers": {"median_free_path_nm": 8.8, "median_speed_km_per_s": 2.4, "median_lifetime_ps": 3.3, "percent_of_heat_capacity_that_carries_half_the_heat": 1.7}, "frequency_below_which_heat_is_carried_cm-1": {"50%": 54, "90%": 150}, "percent_of_heat_by_frequency_cm-1": {"0 to 25": 11, "25 to 50": 30, "50 to 75": 30, "75 to 100": 11, "100 to 125": 5, "125 to 150": 4, "150 to 175": 2, "175 to 200": 2, "200 to 225": 1, "over 225": 5}, "percent_of_heat_by_branch": {"1": 29, "2": 30, "3": 13, "4": 6, "5": 3, "6": 2, "7 to 36": 17}, "modes_that_carry_the_most_heat": [{"branch": 3, "at": "q = (1/7, 0, 1/7)", "equivalent_wavevectors": 8, "frequency_cm-1": 58, "speed_km_per_s": 5.1, "lifetime_ps": 4.8, "percent_of_heat": 3.5}, {"branch": 2, "at": "q = (1/7, 0, 1/7)", "equivalent_wavevectors": 8, "frequency_cm-1": 35, "speed_km_per_s": 3.4, "lifetime_ps": 9.1, "percent_of_heat": 3.0}, {"branch": 3, "at": "q = (0, 0, 1/7)", "equivalent_wavevectors": 2, "frequency_cm-1": 50, "speed_km_per_s": 6.1, "lifetime_ps": 8.2, "percent_of_heat": 2.7}, {"branch": 2, "at": "q = (1/7, 0, 0)", "equivalent_wavevectors": 4, "frequency_cm-1": 16, "speed_km_per_s": 2.4, "lifetime_ps": 30, "percent_of_heat": 2.7}, {"branch": 2, "at": "q = (2/7, 1/7, 0)", "equivalent_wavevectors": 8, "frequency_cm-1": 41, "speed_km_per_s": 4.6, "lifetime_ps": 5.8, "percent_of_heat": 2.6}, {"branch": 1, "at": "q = (2/7, 1/7, 1/7)", "equivalent_wavevectors": 16, "frequency_cm-1": 40, "speed_km_per_s": 3.1, "lifetime_ps": 5.9, "percent_of_heat": 2.3}, {"branch": 1, "at": "q = (1/7, 0, 1/7)", "equivalent_wavevectors": 8, "frequency_cm-1": 20, "speed_km_per_s": 2.1, "lifetime_ps": 18, "percent_of_heat": 2.2}, {"branch": 3, "at": "q = (1/7, 0, 0)", "equivalent_wavevectors": 4, "frequency_cm-1": 39, "speed_km_per_s": 5.7, "lifetime_ps": 4.1, "percent_of_heat": 1.9}], "heat_capacity_weighted_anharmonic_linewidth_percent_of_frequency": 5.0, "cubic_forces_at_classical_thermal_displacements_percent_of_harmonic": 15, "four_phonon_percent_of_heat_carrying_phonons_scattering": 23, "tunnelling_percent_of_conductivity": 18}, "structure": {"cell": {"a": 7.142, "c": 6.282}, "sites": [["Ag", "2a", 0, 0, 0], ["Y", "2c", 0, 0.5, 0.25], ["Cr", "2b", 0, 0, 0.5], ["Cr", "2d", 0, 0.5, 0.75], ["O", "8i", 0.1884, 0, 0.6497], ["O", "8i", 0.322, 0, 0.0827]], "relaxed_in": "r²SCAN", "starting_structure": "a calculated one from the Alexandria database"}, "ground_state": {"method": "r²SCAN", "program": "dft", "energy_above_hull_meV_per_atom": 1, "magnetic_order": "none"}, "notes_on_the_results": {"notes": ["The conductivity would be 33% higher without four-phonon scattering, and unchanged in the relaxation-time approximation.", "Our own correction for the longest sound waves, which phono3py's mesh samples poorly, gives 9% of the conductivity.", "The grains' walls are taken to scatter every phonon. The conductivity in grains includes 0.39 W/(m K) of tunnelling, which was calculated again with the walls' scattering added to the modes' widths. The values by axis within one grain include tunnelling.", "Tunnelling isn't calculated again for the mean values without four-phonon scattering and with one isotope of each element, but is held at 0.39 W/(m K).", "By the fitted force constants, the lowest optical mode at Γ is 52 cm⁻¹, moving the atoms mostly perpendicular to c, with 100% of its kinetic energy on O (52% on O1 and 48% on O2); and the lowest mode of the waves that double the cell, at the zone-boundary point q = (0, 0, 1), is 40 cm⁻¹, moving the atoms mostly perpendicular to c, with 47% of its kinetic energy on Ag, 20% on O (13% on O2), 18% on Cr (12% on Cr2) and 15% on Y. A mode can be low because its atoms are heavy, so these shares needn't show which atom is held most loosely.", "At 300 K its phonons are strongly damped. Heat then also shifts their frequencies, which is left out, and can change the value by a third or more.", "A separate calculation of its harmonic spectrum, by frozen waves, found no imaginary mode at its own wavevectors."]}, "run_times": {"this_property": ["Drawing of randomly displaced supercells: 2 s on 4 vCPUs (AMD EPYC).", "r²SCAN single point, 98 runs: from 7 s (48 atoms, 9 k-points) to 27 s (48 atoms, 12 k-points) on 16 vCPUs, summing to 19 min.", "r²SCAN single point, 24 runs: from 19 s to 23 s (both of those: 36 atoms, 12 k-points) on 4 vCPUs (Intel Xeon), summing to 8.8 min.", "r²SCAN DFPT permittivity and Born charges with their ground state (12 atoms, 144 k-points, further k-points of its own for the field's response): 14 s on 16 vCPUs (AMD EPYC).", "phono3py and FourPhonon, phonon Boltzmann transport with three-phonon scattering and randomly sampled four-phonon processes, after a fit of force constants to given forces (12 atoms, 686 three-phonon q-points): 3.1 min on 16 vCPUs (Intel Xeon).", "Together these used 6.5 vCPU-hours."]}}